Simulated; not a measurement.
{"formula": "ScVRh2Sb2", "space_group": "Pmn2_1", "property": "orbital make-up of the electronic states", "method": {"name": "r²SCAN, with Löwdin's projections of the states", "program": "our DFT code", "known_error": "In our tests on 61 crystals, our DFT code and VASP agreed within 0.05 eV on a centre and 1 point on a share nine times in ten, but another choice of orbitals often changes a share by 10 to 60% of itself, and typically moves a centre by 0.1 eV, or by 0.3 for an early metal's d and 0.7 for a metal's p."}, "notes": ["Our DFT code projects the states on free atoms' orbitals, made orthogonal by Löwdin's method, and our own script averages over energy, so counts and shares are approximate.", "A shell's centre is the mean energy of the middle 80% of its filled states, over all its element's atoms, and its marks are the means around their 10% and 90% points. Its count includes its share of the bonds, so a formally empty shell has one too.", "Energies are from the valence-band top, and states are counted down to −12 eV, or −17 for Sc 3d, V 3d, Sb 5s and Sb 5p. A shell may have gaps between its marks, so its centre is a mean and needn't be a level. Weight in a distant band can pull a mark far out, and the centre too.", "The shares of the highest filled and the lowest empty state are means over any states that are degenerate with them. Those within 0.3 eV can differ, since a flatter band nearby can outweigh that state.", "The rest of the states lies in shells that aren't named, such as most elements' outer s, or in no orbital, as between the atoms. Most metals' empty p shells aren't projected on, so their neighbours' counts and shares take in part of that weight.", "The d shell of Sc is wide enough to take in part of the neighbours' states, so its weight in the filled states can be too high.", "These states are calculated without spin–orbit coupling, which would split Sb 5p."], "caution": "The crystal's structure or ground state is in some doubt; see the notes after the results.", "structure": {"cell": {"a": 4.366, "b": 8.651, "c": 6.133}, "sites": [["Sc", "2a", 0, 0.125, 0], ["V", "2a", 0, 0.6221, 0.0225], ["Rh", "2a", 0, 0.3892, 0.2792], ["Rh", "2a", 0, 0.8536, 0.2402], ["Sb", "2a", 0, 0.1232, 0.4958], ["Sb", "2a", 0, 0.627, 0.5325]], "relaxed_in": "r²SCAN", "starting_structure": "a calculated one from the Open Quantum Materials Database"}, "values": {"filled_shells": {"Sc 3d": {"electrons_per_atom": 1.9, "centre_eV": -2.06, "lower_mark_eV": -6.0, "upper_mark_eV": -0.4}, "V 3d": {"electrons_per_atom": 3.8, "centre_eV": -1.84, "lower_mark_eV": -4.3, "upper_mark_eV": -0.5}, "Rh 4d": {"electrons_per_atom": 8.4, "centre_eV": -3.06, "lower_mark_eV": -4.7, "upper_mark_eV": -1.5}, "Sb 5s": {"electrons_per_atom": 1.5, "centre_eV": -10.13, "lower_mark_eV": -10.8, "upper_mark_eV": -6.5}, "Sb 5p": {"electrons_per_atom": 3.6, "centre_eV": -3.5, "lower_mark_eV": -5.3, "upper_mark_eV": -0.9}}, "shares_within_0.3_eV_of_the_valence_band_top_percent": {"V 3d": 34, "Sc 3d": 30, "Rh 4d": 15, "Sb 5p": 15, "Sb 5s": 1, "the rest": 6}, "shares_within_0.3_eV_of_the_conduction_band_bottom_percent": {"V 3d": 81, "Rh 4d": 10, "Sb 5p": 4, "Sc 3d": 2, "Sb 5s": 1, "the rest": 2}, "shares_of_the_highest_filled_state_percent": {"Sc 3d": 36, "V 3d": 34, "Sb 5p": 13, "Rh 4d": 12, "the rest": 5}, "shares_of_the_lowest_empty_state_percent": {"V 3d": 86, "Rh 4d": 7, "Sc 3d": 3, "Sb 5p": 2, "Sb 5s": 1, "the rest": 2}}, "ground_state": {"method": "r²SCAN", "program": "our DFT code", "energy_above_hull_meV_per_atom": 0, "magnetic_order": "none"}, "notes_on_the_results": {"notes": ["The remaining notes are on the crystal's structure and ground state.", "In r²SCAN, a gap as narrow as this crystal's is often half the real one, or less."]}, "run_times": {"this_property": ["Our DFT code, r²SCAN single point with density of states (12 atoms, 140 k-points, 819-point k-mesh for the density of states): 42 s on 16 vCPUs (AMD EPYC)."]}}